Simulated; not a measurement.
{"formula": "CrNiPt6", "space_group": "P4/mmm", "property": "altermagnetism and spin splitting", "method": {"name": "r²SCAN", "program": "dft", "known_error": "Its classing of a given order agreed with a second analysis for all 137 antiferromagnets in our tests, so it is as sure as the calculated order and structure."}, "notes": ["In the calculated order, spins are opposed in all of the Cr–Cr pairs at 3.88 Å and in all of the Ni–Ni pairs at 3.88 Å. The real crystal's pattern can be another.", "The values leave out spin–orbit coupling.", "The remaining notes are on the crystal's structure and ground state.", "r²SCAN puts the magnetic metals Cr, Fe and Co too low in energy beside many of their compounds, so one that has been made can seem unstable, most of all where that element is among its competing phases.", "r²SCAN can give a metal moments that are too large, or that the real one lacks, and can choose the wrong order."], "structure": {"cell": {"a": 3.876, "c": 7.745}, "sites": [["Cr", "1a", 0, 0, 0], ["Ni", "1b", 0, 0, 0.5], ["Pt", "1c", 0.5, 0.5, 0], ["Pt", "1d", 0.5, 0.5, 0.5], ["Pt", "4i", 0, 0.5, 0.2521]], "relaxed_in": "r²SCAN", "starting_structure": "a calculated one from the Alexandria database"}, "values": {"is_altermagnet": false, "largest_spin_moment_within_a_sphere_μB": 3.14}, "ground_state": {"method": "r²SCAN", "program": "dft", "energy_above_hull_meV_per_atom": 2, "magnetic_order": "antiferromagnetic"}, "notes_on_the_results": {"notes": ["It isn't an altermagnet, since a translation takes one spin's atoms to the other's, which makes the two spins' bands the same at every k-point. None of the orders that were searched is one."]}}